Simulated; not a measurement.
{"formula": "Ac4Si2Cl3", "space_group": "P-3m1", "property": "relaxed structure and formation energy", "method": {"name": "r²SCAN+rVV10", "program": "dft", "known_error": "On layered crystals in our tests, it missed measured formation enthalpies by 0.08 eV per atom and volumes by 1.9% on average."}, "notes": ["A learned potential took the relaxation's first steps, and DFT finished it. No distortion of lower symmetry was looked for, except any that an order of spins or orbitals brings, so the crystal may be unstable against one.", "The values with spin–orbit coupling rest on a further run, with no atom moved. All the others leave it out.", "The hull is built from a list of measured and predicted phases of these elements, in the same method. Most of those were relaxed by a learned potential and then loosely by DFT, which in a few left the potential's cell as it was.", "The states at the Fermi level are averaged over about 0.1 eV.", "A label such as Ac1 counts that element's sites, in the structure's order.", "The formation energy is relative to fcc Ac, diamond Si and Cl₂ molecules.", "Our list of phases has no other structure of this formula, so none was compared.", "Actinium has no stable isotope, so this crystal is radioactive."], "structure": {"cell": {"a": 4.563, "c": 16.235}, "sites": [["Ac", "2c", 0, 0, 0.3242], ["Ac", "2d", "1/3", "2/3", 0.1143], ["Si", "2d", "1/3", "2/3", 0.7844], ["Cl", "1a", 0, 0, 0], ["Cl", "2d", "1/3", "2/3", 0.4213]], "relaxed_in": "r²SCAN+rVV10", "before_relaxation": {"source": "a calculated one from the Alexandria database", "space_group": "P-3m1", "cell": {"a": 4.56, "c": 17.386}, "sites": [["Ac", "2c", 0, 0, 0.3066], ["Ac", "2d", "1/3", "2/3", 0.1104], ["Si", "2d", "1/3", "2/3", 0.7947], ["Cl", "1a", 0, 0, 0], ["Cl", "2d", "1/3", "2/3", 0.3991]]}}, "values": {"formation_energy_eV_per_atom": -1.663, "energy_above_hull_meV_per_atom": 27, "cohesive_energy_eV_per_atom": 4.88, "band_gap_eV": 0.0, "states_at_fermi_level_per_eV_per_atom": 0.26, "unenhanced_sommerfeld_coefficient_mJ_per_K2_per_mol_of_atoms": 0.62, "density_g_per_cm3": 6.07, "volume_Å3_per_atom": 32.52, "magnetic_order": "none", "formation_energy_with_spin_orbit_eV_per_atom": -1.654, "band_gap_with_spin_orbit_eV": 0.0, "states_at_fermi_level_with_spin_orbit_per_eV_per_atom": 0.26, "dimensions_of_bonding": 2, "is_polar": false, "nearest_neighbours_Å": {"Ac–Cl": 3.07, "Ac–Si": 3.11}, "neighbours": {"Ac1": "3 Cl at 3.07 Å and 3 Si at 3.17 Å", "Ac2": "3 Si at 3.11 Å and 3 Cl at 3.22 Å", "Si": "6 Ac (3 at 3.11 and 3 at 3.17 Å) [octahedron, angles 87 to 95°]", "Cl1": "6 Ac at 3.22 Å [ClAc₆ octahedron]", "Cl2": "3 Ac at 3.07 Å"}, "lowest_mixture_of_other_formulas": [{"formula": "Ac2SiCl2", "space_group": "P-3m1", "share_of_atoms": 0.556, "formation_energy_eV_per_atom": -1.909, "structure_is_from": "Alexandria"}, {"formula": "Ac2SiCl", "space_group": "R-3m", "share_of_atoms": 0.444, "formation_energy_eV_per_atom": -1.416, "structure_is_from": "Alexandria"}], "energy_above_that_mixture_meV_per_atom": 27}, "notes_on_the_results": {"notes": ["Through its 3 Cl, Ac1 shares corners with 6 Ac (Ac–Cl–Ac 96°). Through its 3 Cl, Ac2 shares edges with 3 Ac, and corners with 9 Ac (Ac–Cl–Ac 90 to 180°). That count leaves out Si.", "The strongest bonds, judged by their lengths, form layers, and the shortest contact between those is Cl–Cl at 3.67 Å.", "No lower state came from starting with parallel spins."]}, "run_times": {"relaxation_and_ground_state": ["The learned potential PET-MAD, first guess at the structure, which DFT may not use (9 atoms): 10 s on 4 vCPUs (Intel Xeon).", "r²SCAN+rVV10 single point, 4 runs (9 atoms): from 15 s (144 k-points, light settings) to 80 s (144 k-points, spin-polarised, light settings) on 4 vCPUs, summing to 3.5 min.", "r²SCAN+rVV10 relaxation, 3 runs (9 atoms): from 37 s (363 k-points, 4 steps) to 2.2 min (144 k-points, 14 steps) on 16 vCPUs (Intel Xeon), summing to 4.3 min.", "r²SCAN+rVV10 single point with band energies (9 atoms, 225 k-points, bands at 111 k-points): 24 s on 16 vCPUs (Intel Xeon).", "r²SCAN+rVV10 single point with density of states (9 atoms, 98 k-points, 784-point k-mesh for the density of states): 16 s on 16 vCPUs (Intel Xeon).", "r²SCAN+rVV10+SOC single point with density of states (9 atoms, 98 k-points, 784-point k-mesh for the density of states): 2.5 min on 16 vCPUs (Intel Xeon).", "Together these used 2.2 vCPU-hours."]}}